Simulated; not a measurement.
{"title": "Selective deposition: binding and first reactions of SiMe₃(NMe₂) [(dimethylamino)trimethylsilane] on Cu₂O(100) with 5.6 bridging OH per nm² (a model of copper's native oxide)", "notation": "A star marks what is bound to the surface. Me is methyl and NMe₂ is dimethylamido.", "series": [{"series": "Selective deposition: SiMe₃(NMe₂) [(dimethylamino)trimethylsilane] on each surface", "what_changes": "the surface"}, {"series": "Selective deposition: each inhibitor on Cu₂O(100) with 5.6 bridging OH per nm² (a model of copper's native oxide)", "what_changes": "the inhibitor"}], "method": {"slab": "The slab was cut from the bulk crystal, with 4 planes of Cu, and an H on each outer O of both sides, so that every Cu is Cu(I) with two bonds. The whole slab was relaxed, and its lower half then held. Three anneals of 1.5 ps from 550 K in r²SCAN+rVV10 found no lower form. For this record DFT relaxed all but the 56 held atoms of the slab's 120 (Cu₆₄H₁₆O₄₀), in a periodic cell of 11.96 by 11.96 Å at 90° (1.43 nm²) that is 30 Å high.", "dft": "Plane-wave PAW DFT, with a cutoff of 540 eV (around which the plane waves fade out), the Γ point alone, Gaussian smearing of 0.01 eV and a dipole correction. Each gas is one molecule in a box, at the same cutoff. Structures were converged on r²SCAN+rVV10's own forces, to 0.03 eV/Å unless a doubt says otherwise, by our optimiser, in which a learned potential only chooses the next point. Each energy is then a single point with a search for lower electronic states, magnetic ones included. The values in HSE06-D3(BJ), optB88-vdW and rev-vdW-DF2 are such single points on r²SCAN+rVV10's structures, and not those methods' own minima or saddles. ωB97M-V was run only where r²SCAN+rVV10 gives the slab a gap of over 1.2 eV in all the states concerned.", "search_for_poses": "Poses of the whole molecule were proposed by the learned potential PET-MAD-S 1.6.0 and another learned potential, from 240 starts and by brief heating. DFT relaxed 7 of the lowest. The bound state is the lowest that stayed whole, of those and of the reactions' own starts, and a lower one may exist.", "search_for_reactions": "The sorts of reaction were chosen by rule, from the molecule's groups and the face's sites. Each was searched with the potential PET-MAD (PET-MAD-S 1.6, learned from r²SCAN without spin), with D3(BJ) added, from many docked starts at a few sites of each kind and from the lowest poses, by climbing from half-made bonds and by driving them. A second search with a learned potential proposed further paths. DFT followed the likeliest paths of the likeliest sorts, going by their tops and by how firmly their products are held. A product is its own path's, and a lower one may lie at another site. A saddle has a negative curvature in DFT, and was followed down on both sides. No barrier was searched for between the gas, the bound state and a path's own start. A lower path, or another reaction altogether, may exist.", "warnings": "The optimiser's points go through the program's interface for dynamics, which can warn of a trajectory's energy whenever the search jumps to an unrelated structure. A real change of electronic state at a given structure shows against its single point, and is then listed as a doubt.", "states": "All of these are r²SCAN+rVV10's, unless a key names another method. An atom's number is its place in the cell, and a bonded neighbour is any atom within about 1.3 times the sum of the covalent radii, which at a saddle can be a mere contact. Energies count from the surface before the step, with any arriving gas far away. An imaginary wavenumber is from DFT's curvature along a direction that the optimiser's model gave, so its size is a lower limit. A slab's gap and edges are those of the whole thin slab at its k-points, surface states and underside included, so they aren't the material's own. Where a molecule has no bound empty level, its LUMO is a state of its box. The dipole is the whole cell's, and is positive where its positive end is on top. Lists of vibrations hold the other atoms still, and so can give a smaller imaginary one. Positions are those of the molecule and the atoms that hold it, with the vacuum along +z."}, "known_errors": ["This method's transition states missed our check against measurements: r²SCAN+rVV10 put 18 of 19, mostly of small molecules on silicon and metals, lower against the gas than experiments do, and was off by 0.38 eV on average (76% of their mean size, or 3.7 decades in a rate at 250 °C), and rev-vdW-DF2 by 0.30 eV (59%). A second check judged r²SCAN+rVV10's mean errors by pass marks that we fixed beforehand. Its measurements are mostly of small molecules, and its desorptions mostly of weakly bound ones, near 200 K. The 55 free-energy barriers to desorption from metals were 22% off, mostly too high, which passes, but is no better than guessing one value for all (rev-vdW-DF2 was 30% off, mostly too low, and misses). Without Au and Ag r²SCAN+rVV10's error is 32%, which would miss. The 31 on bare oxides and graphite were 18% off, which passes (rev-vdW-DF2 was 29% off, and misses). The 20 prefactors of desorption were 1.5 decades off, mostly too high, which only just passes, but is no better than guessing one value for all. The 16 free-energy barriers to a first reaction on metals were 26% off, mostly too low, which misses (rev-vdW-DF2 was 26% off, mostly too low, and misses). The 14 free-energy barriers to a layer's decomposition on metals were 51% off, mostly too high, which misses, and is no better than guessing one value for all (rev-vdW-DF2 was 50% off, and misses). The worst was four times too high, in a perfect layer that left its fragments no free site, and 3 more layers gave no value. The 10 chances that a precursor reacts at a collision were 4.2 decades off, too high in 8, which misses, and is no better than guessing one value for all (rev-vdW-DF2 was 4.0 decades off, too high in 8, and misses). About half of those references are our estimates from the dose that saturates a face, whereas the calculation is for its best site. The 12 chances that H₂ or CH₄ reacts at a collision with a metal were 1.6 decades off, too high in 12, which passes (rev-vdW-DF2 was 1.0 decades off, too high in 10, and passes). The 43 full layers' densities were 27% off, which misses. On metals the outcome was right for 42 of 43 molecules that react on heating, and 18 of 27 that leave whole, which misses. Another 5 of its slowest cases hadn't ended. No rate was checked for a precursor of Mo, Ru or Hf, on a native oxide, or for any precursor on a layer.", "In r²SCAN+rVV10, 39 bound states moved by 0.02 eV on average (1% of the binding), and by 0.2 eV at most. The tops of 34 fastest reactions moved by 0.11 eV (11% of the barrier): four were lower by 0.1 to 0.5 eV, and three were higher, the worst by 0.8 and 1.2 eV. Once a slower reaction's top fell by 0.5 eV, which made it the fastest. Both searches share their potentials and their rules for sites, so they can miss the same path.", "Outside the rates, energies are electronic ones, extrapolated to no smearing, with no zero-point, thermal or entropy terms and no spin–orbit coupling. They hold for this slab and coverage, and the slab's size wasn't varied for this case.", "The face is one ideal slab, without steps, defects or impurities other than any that its description names, and it carries one such molecule in each cell.", "These are calculated steps on ideal slabs, and no forecast of whether or where a film grows, even where the methods agree. A rule that we built on such steps called 22 of 50 published cases of selective deposition rightly (44%), where always saying “no selectivity” gets 25."], "doubts": ["A real native oxide is disordered, can have Cu(II) at its top, and has the metal beneath it. This slab has none of those, and no Cu that lacks a bond."], "binding": {"value": {"quantity": "adsorption energy, which is negative where it binds. With its sign turned it's the barrier to desorption, if none lies in the way of adsorption", "eV": {"r²SCAN+rVV10": -0.97, "HSE06-D3(BJ)": -1.06, "optB88-vdW": -1.04, "rev-vdW-DF2": -0.84}, "agreement": "The slab's 4 methods with dispersion agree on the sign, and span 0.22 eV, or 23% of r²SCAN+rVV10's value."}, "relaxed_poses_above_the_lowest_in_r²SCAN+rVV10_eV": "0.00, 0.00, 0.00, 0.05, 0.09, 0.10, 0.36. These are the relaxations' own energies, before any search for a lower magnetic state.", "held_by": "1 hydrogen bond between its N and the face's H", "shortest_distances_Å": {"its N to the face's H": 1.7}, "states": {"the surface alone": {"bonded_neighbours_Å": {"H113": "O97 0.97"}, "bader_charges_e": {"H113": 0.57}, "gap_eV": {"r²SCAN+rVV10": 1.15, "HSE06-D3(BJ)": 2.39}, "band_edges_from_the_vacuum_eV": {"r²SCAN+rVV10": {"highest_filled": -4.16, "lowest_empty": -3.0}, "HSE06-D3(BJ)": {"highest_filled": -4.9, "lowest_empty": -2.51}}, "dipole_e_Å": 0.01}, "the free molecule": {"bonded_neighbours_Å": {"Si121": "N135 1.73, C122 1.87, C126 1.87, C130 1.88", "N135": "C134 1.45, C136 1.45, Si121 1.73"}, "bader_charges_e": {"Si121": 3.02, "N135": -1.51}, "homo_lumo_gap_eV": {"r²SCAN+rVV10": 4.76, "HSE06-D3(BJ)": 5.12}}, "the bound molecule": {"bonded_neighbours_Å": {"H113": "O97 1.01", "Si121": "N135 1.76, C126 1.87, C122 1.87, C130 1.87", "N135": "C134 1.46, C136 1.46, Si121 1.76"}, "bader_charges_e": {"H113": 0.61, "Si121": 3.0, "N135": -1.48, "sum over the atoms from the gas": 0.04}, "gap_eV": {"r²SCAN+rVV10": 1.15, "HSE06-D3(BJ)": 2.39}, "dipole_e_Å": 0.3}}, "vibrations": {"method": "r²SCAN+rVV10, harmonic, with imaginary wavenumbers written as negative", "moving_atoms": "C5H16NSi", "zero_point_energy_less_the_reactants_eV": 0.02, "wavenumbers_per_cm": [3102, 3097, 3097, 3095, 3093, 3088, 3086, 3058, 3024, 3014, 3005, 3001, 2973, 2955, 2945, 2794, 1513, 1494, 1486, 1473, 1466, 1456, 1453, 1449, 1445, 1438, 1434, 1429, 1282, 1271, 1265, 1262, 1200, 1173, 1154, 1114, 1074, 982, 949, 859, 852, 844, 765, 752, 689, 686, 666, 662, 580, 390, 354, 330, 251, 243, 238, 209, 208, 191, 173, 166, 146, 139, 100, 95, 68, 59, 48, 28, 22]}, "positions_Å": "O97 2.73 5.95 14.84; H113 3.28 5.97 15.68; Si121 2.89 7.14 18.00; C122 3.22 8.78 17.16; H123 3.19 8.67 16.07; H124 2.46 9.51 17.45; H125 4.19 9.20 17.41; C126 1.12 6.61 17.71; H127 0.97 6.36 16.66; H128 0.44 7.42 17.98; H129 0.84 5.74 18.31; C130 3.24 7.28 19.84; H131 3.06 6.33 20.35; H132 2.59 8.02 20.30; H133 4.27 7.57 20.03; C134 5.37 6.25 17.17; N135 3.94 5.94 17.24; C136 3.72 4.53 17.58; H137 5.88 6.08 18.13; H138 5.52 7.28 16.86; H139 5.85 5.60 16.42; H140 2.65 4.31 17.57; H141 4.12 4.28 18.58; H142 4.22 3.90 16.85"}, "reactions": [{"sort": "exchange of its NMe₂ with the face's O–H", "equation": "O–H* + SiMe₃(NMe₂) → O–SiMe₃* + HNMe₂", "reacting_bonds": {"where_the_path's_search_began": "at an OH bonded to two Cu, with that group's own hydrogen", "bonds_to_form": ["H118–N135", "Si121–O102"], "bonds_to_break": ["O102–H118"], "bonds_free_to_break_or_stay": ["Si121–N135"]}, "outcome": "One saddle was found on the path.", "values": [{"quantity": "barrier, from the bound molecule to the highest saddle", "eV": {"r²SCAN+rVV10": 0.76, "HSE06-D3(BJ)": 0.92, "optB88-vdW": 0.76, "rev-vdW-DF2": 0.76}, "agreement": "The slab's 4 methods with dispersion span 0.16 eV, or 21% of r²SCAN+rVV10's value."}, {"quantity": "energy of the highest saddle, from the reactants apart", "eV": {"r²SCAN+rVV10": -0.21, "HSE06-D3(BJ)": -0.13, "optB88-vdW": -0.28, "rev-vdW-DF2": -0.08}, "agreement": "The slab's 4 methods with dispersion agree on the sign, and span 0.20 eV, or 95% of r²SCAN+rVV10's value."}, {"quantity": "reaction energy with all the products on the surface, from the reactants apart", "eV": {"r²SCAN+rVV10": -1.77, "HSE06-D3(BJ)": -1.92, "optB88-vdW": -1.79, "rev-vdW-DF2": -1.54}, "agreement": "The slab's 4 methods with dispersion agree on the sign, and span 0.38 eV, or 21% of r²SCAN+rVV10's value."}, {"quantity": "reaction energy with the by-product in the gas, from the reactants apart", "eV": {"r²SCAN+rVV10": -1.06, "HSE06-D3(BJ)": -1.21, "optB88-vdW": -1.04, "rev-vdW-DF2": -0.9}, "agreement": "The slab's 4 methods with dispersion agree on the sign, and span 0.31 eV, or 29% of r²SCAN+rVV10's value."}, {"quantity": "desorption energy of the by-product, which includes the surface's relaxation afterwards, with no barrier searched for", "eV": {"r²SCAN+rVV10": 0.71, "HSE06-D3(BJ)": 0.71, "optB88-vdW": 0.75, "rev-vdW-DF2": 0.64}, "agreement": "The slab's 4 methods with dispersion agree on the sign, and span 0.11 eV, or 15% of r²SCAN+rVV10's value."}], "states": [{"state": "the path's start", "is": "a minimum", "energy_eV": -0.97, "lengths_Å": {"H118–N135": 1.7, "Si121–O102": 3.38, "O102–H118": 1.01, "Si121–N135": 1.76}, "bonded_neighbours_Å": {"O102": "H118 1.01, Cu86 1.82, Cu94 1.83", "H118": "O102 1.01", "Si121": "N135 1.76, C126 1.87, C130 1.87, C122 1.87", "N135": "C136 1.46, C134 1.46, Si121 1.76"}, "bader_charges_e": {"O102": -1.21, "H118": 0.61, "Si121": 3.0, "N135": -1.48, "sum over the atoms from the gas": 0.04}, "gap_eV": {"r²SCAN+rVV10": 1.15, "HSE06-D3(BJ)": 2.39}, "dipole_e_Å": 0.3}, {"state": "the saddle", "is": "a saddle", "energy_eV": -0.21, "lengths_Å": {"H118–N135": 1.05, "Si121–O102": 2.33, "O102–H118": 1.71, "Si121–N135": 1.9}, "angles_deg": {"O102–H118–N135": 126, "Si121–N135–H118": 96, "H118–O102–Si121": 66, "N135–Si121–O102": 71}, "imaginary_wavenumber_per_cm": 105, "bonded_neighbours_Å": {"O102": "Cu86 1.80, Cu94 1.80", "H118": "N135 1.05", "Si121": "C130 1.87, C126 1.87, C122 1.90, N135 1.90", "N135": "H118 1.05, C136 1.48, C134 1.48, Si121 1.90"}, "bader_charges_e": {"O102": -1.19, "H118": 0.48, "Si121": 2.96, "N135": -1.35}, "gap_eV": {"r²SCAN+rVV10": 1.14, "HSE06-D3(BJ)": 2.37}, "dipole_e_Å": 0.41}, {"state": "the path's end", "is": "a minimum", "energy_eV": -1.77, "lengths_Å": {"H118–N135": 1.02, "Si121–O102": 1.65, "O102–H118": 5.36, "Si121–N135": 4.62}, "bonded_neighbours_Å": {"O102": "Si121 1.65, Cu94 1.83, Cu86 1.84", "H118": "N135 1.02", "Si121": "O102 1.65, C122 1.86, C126 1.87, C130 1.87", "N135": "H118 1.02, C136 1.46, C134 1.46"}, "bader_charges_e": {"O102": -1.45, "H118": 0.39, "Si121": 3.05, "N135": -1.07}, "gap_eV": {"r²SCAN+rVV10": 1.15, "HSE06-D3(BJ)": 2.39}, "dipole_e_Å": 0.22}, {"state": "the surface after the step", "is": "a minimum", "lengths_Å": {"Si121–O102": 1.65}, "bonded_neighbours_Å": {"O102": "Si121 1.65, Cu86 1.84, Cu94 1.84", "Si121": "O102 1.65, C122 1.86, C130 1.87, C126 1.87"}, "bader_charges_e": {"O102": -1.45, "Si121": 3.05}, "gap_eV": {"r²SCAN+rVV10": 1.15, "HSE06-D3(BJ)": 2.4}, "band_edges_from_the_vacuum_eV": {"r²SCAN+rVV10": {"highest_filled": -4.04, "lowest_empty": -2.89}, "HSE06-D3(BJ)": {"highest_filled": -4.8, "lowest_empty": -2.4}}, "dipole_e_Å": 0.1}, {"state": "the leaving gas", "is": "a molecule of C₂H₇N", "lengths_Å": {"H118–N135": 1.01}, "bonded_neighbours_Å": {"H118": "N135 1.01", "N135": "H118 1.01, C134 1.45, C136 1.45"}, "bader_charges_e": {"H118": 0.34, "N135": -1.03}, "homo_lumo_gap_eV": {"r²SCAN+rVV10": 5.15, "HSE06-D3(BJ)": 5.61}}], "vibrations_at_its_top": {"method": "r²SCAN+rVV10, harmonic, with imaginary wavenumbers written as negative", "moving_atoms": "C5H16CuNOSi", "zero_point_energy_less_the_reactants_eV": 0.08, "wavenumbers_per_cm": [3136, 3132, 3122, 3115, 3096, 3088, 3088, 3086, 3079, 3069, 3037, 3032, 3008, 3004, 2995, 2965, 1509, 1502, 1496, 1480, 1472, 1461, 1459, 1451, 1443, 1438, 1436, 1430, 1421, 1274, 1266, 1256, 1253, 1227, 1134, 1072, 1053, 1038, 915, 860, 851, 827, 791, 741, 705, 671, 656, 632, 623, 552, 537, 430, 329, 294, 291, 281, 272, 248, 232, 222, 211, 195, 184, 155, 142, 119, 108, 105, 84, 63, 52, 50, 44, 31, -129]}, "positions_Å": {"the saddle": "Cu86 -0.03 10.35 13.90; Cu94 0.02 7.55 13.79; O102 0.04 8.91 14.97; H118 1.37 9.56 15.83; Si121 -0.02 8.49 17.26; C122 0.24 8.44 19.15; H123 0.17 9.42 19.63; H124 -0.56 7.83 19.58; H125 1.18 7.99 19.45; C126 -1.73 9.22 17.12; H127 -2.36 8.82 17.92; H128 -2.18 9.00 16.15; H129 -1.73 10.31 17.25; C130 0.25 6.70 16.79; H131 -0.37 6.42 15.93; H132 0.01 6.05 17.63; H133 1.28 6.50 16.48; C134 1.26 11.02 17.29; N135 1.46 9.62 16.87; C136 2.79 9.11 17.28; H137 0.34 11.39 16.83; H138 2.09 11.63 16.93; H139 1.18 11.08 18.37; H140 3.56 9.72 16.81; H141 2.90 8.08 16.96; H142 2.88 9.17 18.37", "the surface after the step": "Cu86 0.00 10.41 13.84; Cu94 0.00 7.52 13.82; O102 -0.04 8.96 14.96; Si121 0.19 8.94 16.60; C122 2.00 9.08 17.01; H123 2.40 10.04 16.65; H124 2.17 9.03 18.09; H125 2.57 8.28 16.53; C126 -0.74 10.40 17.31; H127 -0.64 10.46 18.40; H128 -1.81 10.32 17.08; H129 -0.36 11.33 16.89; C130 -0.50 7.33 17.25; H131 -1.59 7.30 17.10; H132 -0.30 7.20 18.31; H133 -0.04 6.49 16.72"}}, {"sort": "scission of its Si–NMe₂ bond", "equation": "SiMe₃(NMe₂) → SiMe₃* + NMe₂*, with further changes of bonds", "reacting_bonds": {"where_the_path's_search_began": "with the molecule's Si brought to an OH bonded to two Cu, and its N to a Cu atom bonded to two O, across the bond between those", "bonds_to_form": ["Si121–O102", "N135–Cu94"], "bonds_to_break": ["Si121–N135"], "bonds_free_to_break_or_stay": ["O102–Cu94"]}, "outcome": "One saddle was found on the path.", "values": [{"quantity": "barrier, from the bound molecule to the highest saddle", "eV": {"r²SCAN+rVV10": 1.46, "HSE06-D3(BJ)": 1.6, "optB88-vdW": 1.57, "rev-vdW-DF2": 1.56}, "agreement": "The slab's 4 methods with dispersion span 0.14 eV, or 10% of r²SCAN+rVV10's value."}, {"quantity": "energy of the highest saddle, from the reactants apart", "eV": {"r²SCAN+rVV10": 0.48, "HSE06-D3(BJ)": 0.54, "optB88-vdW": 0.54, "rev-vdW-DF2": 0.73}, "agreement": "The slab's 4 methods with dispersion agree on the sign, and span 0.25 eV, or 52% of r²SCAN+rVV10's value."}, {"quantity": "reaction energy with all the products on the surface, from the reactants apart", "eV": {"r²SCAN+rVV10": -1.39, "HSE06-D3(BJ)": -1.38, "optB88-vdW": -1.39, "rev-vdW-DF2": -1.16}, "agreement": "The slab's 4 methods with dispersion agree on the sign, and span 0.23 eV, or 17% of r²SCAN+rVV10's value."}], "states": [{"state": "the saddle", "is": "a saddle", "energy_eV": 0.48, "lengths_Å": {"Si121–O102": 1.98, "N135–Cu94": 1.93, "Si121–N135": 1.99, "O102–Cu94": 2.33}, "angles_deg": {"N135–Si121–O102": 78, "Cu94–O102–Si121": 94, "Si121–N135–Cu94": 108, "O102–Cu94–N135": 71}, "imaginary_wavenumber_per_cm": 67, "bonded_neighbours_Å": {"Cu94": "O73 1.86, N135 1.93, Cu88 2.52", "O102": "H118 0.97, Cu86 1.87, Si121 1.98", "Si121": "C122 1.88, C126 1.92, C130 1.93, O102 1.98, N135 1.99", "N135": "C136 1.48, C134 1.48, Cu94 1.93, Si121 1.99"}, "bader_charges_e": {"Cu94": 0.6, "O102": -1.3, "Si121": 2.98, "N135": -1.28, "sum over the atoms from the gas": 0.14}, "gap_eV": {"r²SCAN+rVV10": 1.14, "HSE06-D3(BJ)": 2.38}, "dipole_e_Å": 0.02, "other_bonds_since_the_reactants": "Cu88–Cu94 formed"}, {"state": "the path's end", "is": "a minimum", "energy_eV": -1.39, "lengths_Å": {"Si121–O102": 1.64, "N135–Cu94": 1.91, "Si121–N135": 4.01, "O102–Cu94": 4.25}, "bonded_neighbours_Å": {"Cu94": "O73 1.84, N135 1.91", "O102": "Si121 1.64, Cu86 1.82", "Si121": "O102 1.64, C126 1.87, C122 1.87, C130 1.88", "N135": "H118 1.03, C136 1.48, C134 1.48, Cu94 1.91"}, "bader_charges_e": {"Cu94": 0.55, "O102": -1.49, "Si121": 3.05, "N135": -1.08, "sum over the atoms from the gas": 0.48}, "gap_eV": {"r²SCAN+rVV10": 1.15, "HSE06-D3(BJ)": 2.39}, "dipole_e_Å": 0.12, "other_bonds_since_the_reactants": "Cu86–Cu96 and H118–N135 formed, and O102–H118 parted"}], "notes_on_the_results": {"doubts": ["By the path's end, H118–N135 formed, and O102–H118 parted too. The energies include that."]}}], "rates": {"about": "Rates are by transition-state theory, from each named method's energies on r²SCAN+rVV10's structures, with a value for each temperature. The spread is the range of the methods' logarithms. rev-vdW-DF2 and optB88-vdW are close kin, so their agreement shows little. Gases are ideal, with their translation, rigid rotation, symmetry number and spin. Calculated vibrations are r²SCAN+rVV10's harmonic ones, of the whole molecule and of the surface's light atoms that it engages. A small imaginary one counts as real, and any under 50 cm⁻¹ is raised to that. Estimated vibrations come from a rule of ours, which turns a gas's rigid motions into soft vibrations and is fitted to calculated ones, so their prefactors are only typical ones. On 919 calculated states, most of them outside that fit, it misses the free energy's thermal part by 12% on average (about 13-fold in a rate at 280 °C), and by far more with bulky ligands, so it's shifted to match a like calculated state where there is one. Every site is taken to cover 0.2 nm², to match the calculated one, to ignore its neighbours and to trap each molecule that strikes it while it's empty. Desorption follows from that by detailed balance. “At once” marks a constant over kT/h, about 10¹³ s⁻¹, where this theory fails and no spread is given. A reaction's rate is how fast an unreacted site is converted for good, if that were its only reaction. A product can fall back until its by-product leaves, or until a further step uses it up, which is assumed to take a second. Only the time that a site spends unreacted is counted, so a rate can exceed that step's. The rate includes the wait for a molecule, so it can't exceed the collisions, and methods that all reach that limit may still differ on the barrier. Tunnelling, other conformers and a weakly bound molecule's free gliding are left out, so the spread isn't the whole error. These are single steps on an ideal face, and not rates of growth.", "celsius": [150, 250, 350, 450], "gas_pressure_Pa": 10, "log10_collisions_with_a_site_per_second": [4.4, 4.3, 4.3, 4.3], "the_whole_molecule": {"vibrations": "calculated", "entropy_of_adsorption_J_per_mol_K_at_250_C_and_1_bar": -185, "desorption": {"log10_prefactor_per_second_at_250_C": 17.8, "arrhenius_activation_energy_eV_at_250_C": {"r²SCAN+rVV10": 0.89, "rev-vdW-DF2": 0.75, "optB88-vdW": 0.95, "HSE06-D3(BJ)": 0.97}, "log10_rate_constant_per_second": {"r²SCAN+rVV10": [7.2, 9.2, 10.6, 11.5], "rev-vdW-DF2": [8.8, 10.5, 11.7, 12.5], "optB88-vdW": [6.4, 8.6, 10.1, 11.1], "HSE06-D3(BJ)": [6.2, 8.4, 9.9, 11.0], "spread": [2.6, 2.1, 1.8, 1.5]}}, "log10_share_of_sites_taken_if_it_did_not_react": {"r²SCAN+rVV10": [-2.8, -4.9, -6.3, -7.3], "rev-vdW-DF2": [-4.4, -6.2, -7.4, -8.2], "optB88-vdW": [-2.0, -4.3, -5.8, -6.8], "HSE06-D3(BJ)": [-1.8, -4.1, -5.6, -6.7], "spread": [2.6, 2.1, 1.8, 1.5]}}, "reactions": [{"equation": "O–H* + SiMe₃(NMe₂) → O–SiMe₃* + HNMe₂", "vibrations": "calculated", "over_its_transition_state_from_the_bound_molecule": {"log10_prefactor_per_second_at_250_C": 11.9, "arrhenius_activation_energy_eV_at_250_C": {"r²SCAN+rVV10": 0.81, "rev-vdW-DF2": 0.8, "optB88-vdW": 0.81, "HSE06-D3(BJ)": 0.97}, "log10_rate_constant_per_second": {"r²SCAN+rVV10": [2.3, 4.1, 5.4, 6.3], "rev-vdW-DF2": [2.4, 4.2, 5.4, 6.3], "optB88-vdW": [2.3, 4.2, 5.4, 6.3], "HSE06-D3(BJ)": [0.4, 2.6, 4.1, 5.2], "spread": [2.0, 1.6, 1.3, 1.1]}}, "log10_reverse_rate_constant_per_second": {"r²SCAN+rVV10": [-6.6, -3.1, -0.6, 1.1], "rev-vdW-DF2": [-5.4, -2.1, 0.2, 1.8], "optB88-vdW": [-6.1, -2.6, -0.3, 1.4], "HSE06-D3(BJ)": [-9.3, -5.2, -2.5, -0.5], "spread": [3.9, 3.1, 2.7, 2.3]}, "desorption_of_its_by_product": {"log10_prefactor_per_second_at_250_C": 16.8, "arrhenius_activation_energy_eV_at_250_C": {"r²SCAN+rVV10": 0.6, "rev-vdW-DF2": 0.53, "optB88-vdW": 0.64, "HSE06-D3(BJ)": 0.6}, "log10_rate_constant_per_second": {"r²SCAN+rVV10": [9.6, 11.0, 11.9, 12.5], "rev-vdW-DF2": [10.5, 11.7, 12.5, 13.0], "optB88-vdW": [9.1, 10.6, 11.6, 12.3], "HSE06-D3(BJ)": [9.6, 11.0, 11.9, 12.5], "spread": [1.4, 1.1, 0.9, 0.7]}}, "log10_chance_that_a_colliding_molecule_reacts_before_it_leaves": {"r²SCAN+rVV10": [-4.9, -5.1, -5.2, -5.3], "rev-vdW-DF2": [-6.4, -6.3, -6.2, -6.2], "optB88-vdW": [-4.1, -4.4, -4.7, -4.8], "HSE06-D3(BJ)": [-5.8, -5.8, -5.8, -5.8], "spread": [2.3, 1.9, 1.5, 1.4]}, "log10_rate_per_site_per_second_if_it_were_the_only_reaction": {"r²SCAN+rVV10": [-0.5, -0.8, -0.9, -1.0], "rev-vdW-DF2": [-2.1, -2.0, -1.9, -1.9], "optB88-vdW": [0.3, -0.1, -0.4, -0.5], "HSE06-D3(BJ)": [-1.4, -1.5, -1.5, -1.5], "spread": [2.4, 1.9, 1.5, 1.4]}}, {"equation": "SiMe₃(NMe₂) → SiMe₃* + NMe₂*, with further changes of bonds", "vibrations": "calculated and estimated", "over_its_transition_state_from_the_bound_molecule": {"log10_prefactor_per_second_at_250_C": 11.9, "log10_rate_constant_per_second": {"r²SCAN+rVV10": [-6.0, -2.6, -0.2, 1.4], "rev-vdW-DF2": [-7.3, -3.6, -1.1, 0.7], "optB88-vdW": [-7.4, -3.7, -1.2, 0.6], "HSE06-D3(BJ)": [-7.7, -3.9, -1.4, 0.5], "spread": [1.7, 1.3, 1.2, 0.9]}}, "log10_rate_per_site_per_second_if_it_were_the_only_reaction": {"r²SCAN+rVV10": [-8.8, -7.4, -6.5, -6.0], "rev-vdW-DF2": [-11.7, -9.8, -8.5, -7.7], "optB88-vdW": [-9.4, -8.0, -7.0, -6.3], "HSE06-D3(BJ)": [-9.5, -8.0, -7.0, -6.3], "spread": [2.9, 2.4, 2.0, 1.7]}}]}, "run_times": ["placing of the adsorbate's starts, by geometry alone: 5 s on 4 vCPUs (AMD EPYC).", "relaxations with a learned potential, and not DFT, 2 runs (142 atoms): 1 to 40 s each on one shared H100.", "anneals by molecular dynamics, and relaxations with a learned potential, and not DFT, 4 runs (132 to 142 atoms): 16 to 76 s each on one shared H100.", "search for poses with the learned potential PET-MAD-S 1.6.0 and D3 (142 atoms): 1,710 s on 16 vCPUs (AMD EPYC).", "r²SCAN+rVV10 relaxation, with the learned potential PET-MAD choosing the steps, 17 runs (120 to 142 atoms): 49 to 352 s each on 16 vCPUs (AMD EPYC, Intel Xeon).", "r²SCAN+rVV10 single point, with a search for lower electronic states, 20 runs (120 to 142 atoms): 110 to 245 s each on 16 vCPUs (AMD EPYC, Intel Xeon).", "r²SCAN+rVV10 relaxation of a molecule in the DFT code, with the learned potential PET-MAD choosing the steps, 2 runs (10 to 22 atoms): 30 to 37 s each on 8 vCPUs (AMD EPYC).", "r²SCAN+rVV10 single point of a molecule in the DFT code, with a search for lower electronic states, 2 runs (10 to 22 atoms): 31 to 38 s each on 8 vCPUs (AMD EPYC).", "search for the step's paths with the learned potential PET-MAD and D3(BJ), 2 runs (142 atoms): 2,030 to 9,748 s each on 16 vCPUs (AMD EPYC, Intel Xeon).", "first guesses at the step's saddles with the learned potential PET-MAD and D3(BJ), 2 runs (142 atoms): 301 to 336 s each on 16 vCPUs (Intel Xeon).", "searches for saddles and their ends with a learned potential, and not DFT, 6 runs (142 atoms): 5 to 369 s each on one shared H100.", "turning groups about their bonds, with no energies, 2 runs: 2 s each on 4 vCPUs (AMD EPYC).", "checks of the proposed structures with the learned potential PET-MAD and D3(BJ), 2 runs (142 atoms): 182 to 349 s each on 8 vCPUs (AMD EPYC).", "r²SCAN+rVV10 search for saddles and their ends in the DFT code, with the learned potential PET-MAD choosing the steps, 2 runs (142 atoms): 2,134 to 3,996 s each on 16 vCPUs (AMD EPYC).", "rev-vdW-DF2 single point of a molecule in the DFT code, with a search for lower electronic states, 2 runs (10 to 22 atoms): 20 to 22 s each on 8 vCPUs (AMD EPYC).", "optB88-vdW single point of a molecule in the DFT code, with a search for lower electronic states, 2 runs (10 to 22 atoms): 19 to 22 s each on 8 vCPUs (AMD EPYC).", "HSE06-D3(BJ) single point of a molecule in the DFT code, with a search for lower electronic states (22 atoms): 11 s on one H200.", "HSE06-D3(BJ) single point of a molecule in the DFT code, with a search for lower electronic states (10 atoms): 23 s on 8 vCPUs (AMD EPYC).", "rev-vdW-DF2 single point, with a search for lower electronic states, 3 runs (120 to 142 atoms): 61 to 131 s each on 16 vCPUs (AMD EPYC).", "optB88-vdW single point, with a search for lower electronic states, 3 runs (120 to 142 atoms): 51 to 132 s each on 16 vCPUs (AMD EPYC).", "HSE06-D3(BJ) single point, with a search for lower electronic states, 3 runs (120 to 142 atoms): 22 to 30 s each on one H200.", "rev-vdW-DF2 single points on 4 structures in the DFT code, with a search for lower electronic states (142 atoms): 415 s on 16 vCPUs (AMD EPYC).", "optB88-vdW single points on 4 structures in the DFT code, with a search for lower electronic states (142 atoms): 425 s on 16 vCPUs (AMD EPYC).", "HSE06-D3(BJ) single points on 4 structures in the DFT code, with a search for lower electronic states (142 atoms): 107 s on one H200.", "rev-vdW-DF2 single points on 2 structures in the DFT code, with a search for lower electronic states (142 atoms): 206 s on 16 vCPUs (AMD EPYC).", "optB88-vdW single points on 2 structures in the DFT code, with a search for lower electronic states (142 atoms): 184 s on 16 vCPUs (AMD EPYC).", "HSE06-D3(BJ) single points on 2 structures in the DFT code, with a search for lower electronic states (142 atoms): 58 s on one H100.", "r²SCAN+rVV10 search for saddles and their ends in the DFT code, with the learned potential PET-MAD choosing the steps (142 atoms): 353 s on one H200.", "r²SCAN+rVV10 search for saddles and their ends in the DFT code, with the learned potential PET-MAD choosing the steps (142 atoms): 162 s on one H100.", "rev-vdW-DF2 single points on 3 structures in the DFT code, with a search for lower electronic states (142 atoms): 404 s on 16 vCPUs (AMD EPYC).", "optB88-vdW single points on 3 structures in the DFT code, with a search for lower electronic states (142 atoms): 376 s on 16 vCPUs (AMD EPYC).", "HSE06-D3(BJ) single points on 3 structures in the DFT code, with a search for lower electronic states (142 atoms): 74 s on one H200.", "r²SCAN+rVV10 force constants by finite differences in the DFT code, 11 runs (120 to 142 atoms): 110 to 2,031 s each on 16 vCPUs (AMD EPYC).", "r²SCAN+rVV10 force constants by finite differences in the DFT code, 2 runs (10 to 22 atoms): 324 to 930 s each on 8 vCPUs (AMD EPYC)."]}